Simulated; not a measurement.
{"reaction": "[Ru(C₃H₄N₂)₂(H₂O)₄]³⁺ ⇌ [Ru(C₃H₄N₂)₂(OH)(H₂O)₃]²⁺ + H⁺", "what": "Loss of a proton from Ru(III) with 2 × imidazole, at a net charge of +3", "ligand": {"name": "imidazole", "as_a_neutral_molecule": "C₃H₄N₂", "SMILES_without_its_movable_protons,_and_with_its_donors_numbered": "c1c[n-:1]c[n:2]1"}, "about": "An equilibrium in water at 25 °C and infinite dilution, of the sort that decides what wet etches, cleans and polishes dissolve and keep in solution. A complex here has one central atom, and is given in its lowest form found, with whatever number of bound waters that has. Ions and ligands are crossed to fill series, so many of these species would really precipitate, polymerise or react further, or form too slowly to be seen, and none of that is considered.", "series": ["Loss of a proton from M(III) with 2 × imidazole, at a net charge of +3", "Loss of a proton from Ru(III) with 2 × L, at a net charge of +3", "Loss of a proton from Ru(III) with n × imidazole, at a net charge of +3", "Loss of a proton from Ru(III) with 2 × imidazole, at a net charge of q"], "method": {"solvent": "There are two models of the water, both inside a continuum. The fuller one gives each solute 12 explicit outer waters, beyond any that are bound to its centre. The other has no outer waters. The continuum has no hydrogen bonds, and hydrates small or highly charged ions too weakly, so without outer waters a reaction that neutralises charge is often too favourable by many powers of ten.", "structures": "The learned potential OrbMol-v2, with a cheap continuum and corrections from DFT, searched the number of bound waters, the donors, the protons' places, the shape and the conformation. The lowest forms were then relaxed in B3LYP-D4 by PySCF, in C-PCM water with SMD's radii, with def2-SVP on H to F, def2-TZVP on heavier atoms (less the main groups' f functions), and diffuse functions on N, chalcogens and halogens. They were ranked by their free energy in ωB97M-V, the main method, less 8 kJ/mol for each bound water, which is our estimate of its gain from outer waters. The lowest was given outer waters, as were any close second and any likely form with one or two more bound waters, which may last only among outer ones. The lowest of those was then taken, by that method and the potential's vibrations, or by DFT's own where those were in doubt. It's used in every method. The model with no outer waters uses the form from which that cluster was begun, which needn't be its own lowest. Except under its clusters, a species is described below as it is with no outer waters.", "outer_waters": "The learned potential searched about 250 arrangements of the outer waters on that form, and B3LYP-D4 relaxed the whole of the likeliest cluster in which the solute keeps its protons and ligands. Its vibrations are from one-sided differences of DFT's forces, less the potential's estimate of their anharmonic error. A solute X has the chemical potential of X(H₂O)₁₂, less that of (H₂O)₁₂ at a twelfth of the liquid's concentration. One minimum so stands for the liquid's many arrangements. Bound waters may come off as it relaxes, which leaves more than 12 outer ones, and those further ones are subtracted at water's own chemical potential. The solute's conformation isn't searched again among the waters, so it may keep an inner hydrogen bond that they would really open. A free ligand, or an ion with only water's ligands, usually has the mean of two or three independent searches. Any CCSD(T) value with outer waters is ωB97M-V's, plus what CCSD(T) changes in the reaction without them, in which each proton is for this counted as H₃O⁺ less H₂O. There is none if a species has another form among the waters.", "free_energies": "All methods share the terms for nuclear motion: a rigid rotor with B3LYP-D4's unscaled harmonic vibrations, from differences of its forces, with Grimme's free-rotor entropy for modes under about 100 cm⁻¹. Small imaginary wavenumbers, which waters' nearly free turns often give, count as real. The terms include the spin's multiplicity and the symmetry number, which for a complex and its clusters is that of its donors on the nearest ideal polyhedron, halved if it's chiral and its ligand isn't. A linear complex has the whole molecule's, if that is larger. Other forms, conformers and orbital degeneracy aren't counted. Solutes are at 1 mol/L, and water is the pure liquid.", "energies": "Final energies are single points by PySCF, in the def2-TZVPD basis with density fitting, in SMD's continuum of water at 25 °C, with SMD18's radii for Br and I and at least 2 Å for each metal. Elements past Kr have def2's scalar-relativistic core potentials, and there is no other relativity, no spin–orbit coupling and no counterpoise correction. The second continuum is C-PCM, with 1.2 times the van der Waals radii (1.32 Å for H, and at least 2.4 Å for metals) and no surface tensions. The values in a vacuum are on the same structures. There most ions with two or more negative charges don't bind their last electrons, which only the basis holds in. Open shells are unrestricted. Several fillings of the centre's open shell were tried where its levels lie close.", "water": "With outer waters, a water molecule's chemical potential is the step from (H₂O)₁₂ to (H₂O)₁₃, by the means of about 16 searches of each. Without them, it's that of one molecule in the continuum, at 55.34 mol/L.", "protons": "With outer waters, the proton's chemical potential is calculated, as the step from (H₂O)₁₂ to H⁺(H₂O)₁₂. Without them it isn't calculated: its hydration free energy is −1112.5 kJ/mol, which Tissandier and colleagues derived from measurements (as given by Kelly, Cramer and Truhlar, J. Phys. Chem. B 111, 408).", "properties": "Charges, spins and Wiberg's bond orders are of ωB97M-V's orbitals in SMD, in intrinsic atomic orbitals that are built on the free atoms' Hartree–Fock orbitals. The frontier levels are that calculation's too, where the lowest empty one is often a diffuse state, and the dipole is about the centre of mass.", "tests": "Of 464 species that were searched again with twice the starts, 13 came out over 14 kJ/mol lower with outer waters, which is 2.5 powers of ten in a constant, and 13 as much higher. The largest fall was 25 kJ/mol. Of 925 searches of outer waters on ions that had several, 1 ended over 25 kJ/mol above their middle one, or the lower of two. Such a stray is left out, but wouldn't be noticed in a complex with a ligand, which nearly always has only one. In 189 reactions with no outer waters, ωB97M-V/def2-QZVPPD was 2.9 kJ/mol from the main method on average (4.2% of their free energies' mean size). In 189 reactions with no outer waters, ωB97M-V by Psi4 was 0.9 kJ/mol from the main method on average (1.3% of their free energies' mean size).", "runs": "The runs below include those on rival forms, whose warnings needn't apply to the forms that are used."}, "results": [{"model": "with 12 outer waters", "equation": "[Ru(C₃H₄N₂)₂(H₂O)₄]³⁺ ⇌ [Ru(C₃H₄N₂)₂(OH)(H₂O)₃]²⁺ + H⁺", "known_error": "Against 183 pKa values of complexes and oxoacids that were measured, or follow from measured constants, ωB97M-V's values with 12 outer waters were 1.6 powers of ten off on average (26% of their mean size), with a mean error of −0.3. The other methods' average misses were: PBE0-D3(BJ) 2.2, r²SCAN-D4 2.6, CCSD(T) 2.1 (on 81). Between like-charged cases that differ only in the ion or the ligand, the 1548 changes were off by 55% of their measured mean size, and 90% of the 1221 of a power of ten or more had the right sign. Within one oxidation state, the 563 changes were off by 80% of their measured mean size, and 85% of the 362 of a power of ten or more had the right sign. The check of ωB97M-V, whose marks were 2 powers of ten, 50% and 85%, was missed. For the 15 with this case's charges, the mean error was −0.6, with a standard deviation of 1.4. For the 3 with this ion, the mean error was −2.0. Too few have this ligand to give an error for those.", "scatter": "Independent searches of one solute's outer waters scatter by about 6 kJ/mol, which here is a standard deviation of about 1.4 in the value.", "pKa": {"ωB97M-V": 0.9, "PBE0-D3(BJ)": -1.2, "r²SCAN-D4": -1.5}, "agreement": "The 3 methods differ in sign, and span 2.4. They share the structures and the model of the water, whose errors aren't in that spread."}, {"model": "with no outer waters", "equation": "[Ru(C₃H₄N₂)₂(H₂O)₄]³⁺ ⇌ [Ru(C₃H₄N₂)₂(OH)(H₂O)₃]²⁺ + H⁺", "known_error": "Against 184 pKa values of complexes and oxoacids that were measured, or follow from measured constants, ωB97M-V's values with no outer waters were 3.7 powers of ten off on average (61% of their mean size), with a mean error of −1.6. The other methods' average misses were: PBE0-D3(BJ) 3.7, r²SCAN-D4 3.6, LC-ωPBE-D3(BJ) 3.8, CCSD(T) 4.3 (on 98). Between like-charged cases that differ only in the ion or the ligand, the 1583 changes were off by 91% of their measured mean size, and 87% of the 1256 of a power of ten or more had the right sign. Within one oxidation state, the 564 changes were off by 118% of their measured mean size, and 85% of the 363 of a power of ten or more had the right sign. The check of ωB97M-V, whose marks were 2 powers of ten, 50% and 85%, was missed. For the 15 with this case's charges, the mean error was −6.8, with a standard deviation of 3.8. For the 3 with this ion, the mean error was −3.6. Too few have this ligand to give an error for those.", "pKa": {"ωB97M-V": -5.8, "PBE0-D3(BJ)": -3.9, "r²SCAN-D4": -6.3, "LC-ωPBE-D3(BJ)": -2.9}, "agreement": "The 4 methods agree in sign, and span 3.4, or 59% of ωB97M-V's value. They share the structures and the model of the water, whose errors aren't in that spread.", "in_another_continuum": {"ωB97M-V in C-PCM": -11.5}}], "free_energy's_parts_kJ_per_mol": {"ωB97M-V energy in a vacuum": 257.4, "ωB97M-V SMD solvation": 882.0, "the protons' cited hydration": -1112.5, "B3LYP-D4 nuclear motion, with spin and symmetry": -60.1, "total with no outer waters": -33.2, "ωB97M-V change to the model with outer waters": 38.3, "total with 12 outer waters": 5.1}, "species": [{"species": "[Ru(C₃H₄N₂)₂(H₂O)₄]³⁺", "spin": "doublet", "spins_tried": ["doublet"], "ωB97M-V_⟨S²⟩": 0.754, "coordination_number": 6, "shape": "octahedral", "opposite_each_other": ["H₂O and H₂O", "H₂O and ring N of C₃H₄N₂", "H₂O and ring N of C₃H₄N₂"], "bonds_to_the_centre": [{"donor": "ring N of C₃H₄N₂", "B3LYP-D4_lengths_Å": [2.004, 2.006], "ωB97M-V_bond_orders": [0.55, 0.55]}, {"donor": "H₂O", "B3LYP-D4_lengths_Å": [2.092, 2.095, 2.102, 2.103], "ωB97M-V_bond_orders": [0.31, 0.31, 0.33, 0.33]}], "ωB97M-V_charges_e": {"Ru": 1.33, "C₃H₄N₂, on average": 0.4, "H₂O, on average": 0.22}, "ωB97M-V_spin_on_the_centre": 0.92, "the_ligands'_movable_protons_are_on": {"ring N": 2}, "most_positive_proton": {"on": "O", "ωB97M-V_charge_e": 0.45, "B3LYP-D4_bond_length_Å": 0.973}, "ωB97M-V_levels_eV": {"highest filled": -9.649, "lowest empty": -1.831}, "ωB97M-V_dipole_D": 8.58, "ωB97M-V_SMD_solvation_energy_kJ_per_mol": -1658.2, "B3LYP-D4_zero_point_energy_kJ_per_mol": 662.0, "symmetry_number": 2, "searched": {"relaxations by the learned potential": 880, "constitutions ranked by DFT": 10, "forms that DFT began to relax": 16}, "B3LYP-D4_harmonic_wavenumbers_cm⁻¹": "36 43 48 93 103 107 125 145 172 181 190 192 210 219 220 236 239 263 285 305 314 374 398 429 448 490 508 620 621 637 653 658 673 692 696 745 756 760 783 837 869 870 893 896 925 926 927 977 979 1075 1077 1102 1106 1137 1143 1210 1214 1285 1287 1365 1366 1462 1466 1531 1545 1590 1591 1592 1603 1622 1643 3284 3284 3295 3296 3302 3302 3583 3585 3704 3708 3710 3715 3776 3777 3788 3793", "B3LYP-D4_atoms_Å": "Ru 0.000 0.000 0.000; C 3.193 -0.484 2.659; C 2.075 -0.937 2.015; N 1.609 0.080 1.195; C 2.428 1.127 1.343; N 3.391 0.809 2.216; H 3.853 -0.956 3.381; H 1.573 -1.897 2.080; H 2.344 2.084 0.835; C -2.562 -1.365 3.013; C -1.933 -1.506 1.807; N -1.167 -0.372 1.586; C -1.328 0.437 2.641; N -2.161 -0.142 3.512; H -3.248 -2.012 3.551; H -1.980 -2.320 1.090; H -0.853 1.404 2.783; O -1.653 -0.090 -1.279; O 0.281 -2.068 -0.257; O -0.284 2.067 0.256; O 1.217 0.356 -1.668; H -1.216 2.341 0.181; H 1.151 -2.299 -0.628; H -2.231 -0.871 -1.218; H 1.289 1.265 -2.008; H 4.150 1.428 2.500; H -2.447 0.264 4.404; H -2.232 0.691 -1.319; H -0.373 -2.479 -0.850; H 0.200 2.613 -0.388; H 1.094 -0.228 -2.436", "its_clusters_with_outer_waters": [{"hydrogen_bonds_given_to_the_outer_waters": 9, "hydrogen_bonds_taken_from_them": 2, "ωB97M-V_charge_on_them_e": 0.68, "B3LYP-D4_bonds_to_the_centre_Å": {"ring N of C₃H₄N₂": [2.013, 2.019], "H₂O": [2.086, 2.09, 2.105, 2.114]}, "ωB97M-V_chemical_potential_less_that_with_no_outer_waters_kJ_per_mol": -67.4}], "the_first_cluster's_B3LYP-D4_atoms_Å": "Ru 0.000 0.000 0.000; C 3.486 0.481 2.279; C 2.448 -0.272 1.802; N 1.670 0.536 0.989; C 2.232 1.750 0.980; N 3.328 1.744 1.745; H 4.310 0.234 2.942; H 2.200 -1.313 1.981; H 1.866 2.614 0.433; C -1.913 -1.292 3.509; C -1.315 -1.525 2.301; N -0.937 -0.306 1.762; C -1.297 0.644 2.629; N -1.885 0.076 3.690; H -2.350 -1.963 4.243; H -1.135 -2.461 1.785; H -1.137 1.712 2.510; O -1.730 -0.557 -1.025; O 0.623 -2.010 0.029; O -0.614 2.023 -0.008; O 0.959 0.290 -1.834; H -1.604 2.135 0.068; H 1.529 -2.138 -0.382; H -1.652 -1.456 -1.453; H 0.615 1.085 -2.329; H 3.956 2.557 1.903; H -2.249 0.581 4.496; H -2.076 0.108 -1.691; H 0.017 -2.548 -0.536; H -0.386 2.441 -0.869; H 0.965 -0.500 -2.445; O -0.219 2.479 -2.693; H 0.010 3.145 -3.357; H -1.154 2.194 -2.858; O -1.057 -2.938 -1.883; H -1.554 -3.766 -2.094; H -0.380 -2.792 -2.580; O -4.665 1.055 -4.377; H -4.884 0.127 -4.556; H -4.463 1.431 -5.249; O -3.264 2.283 0.027; H -3.665 1.442 0.367; H -3.696 3.013 0.496; O 4.681 -4.274 -0.309; H 4.435 -4.624 0.562; H 4.723 -5.057 -0.882; O 2.932 -2.359 -1.214; H 3.565 -3.045 -0.893; H 3.417 -1.501 -1.260; O -2.673 1.402 -2.539; H -3.390 1.268 -3.207; H -3.073 1.876 -1.779; O -4.013 -0.240 0.668; H -4.810 -0.537 0.203; H -3.266 -0.552 0.116; O 5.080 3.892 2.215; H 5.518 4.224 1.415; H 4.666 4.677 2.608; O -2.495 -5.213 -2.342; H -3.044 -5.192 -3.142; H -1.956 -6.014 -2.438; O 1.144 -1.985 -3.229; H 1.478 -1.986 -4.139; H 1.888 -2.299 -2.659; O 3.801 0.236 -1.475; H 4.244 0.411 -2.319; H 2.859 0.451 -1.634"}, {"species": "[Ru(C₃H₄N₂)₂(OH)(H₂O)₃]²⁺", "spin": "doublet", "spins_tried": ["doublet"], "ωB97M-V_⟨S²⟩": 0.753, "coordination_number": 6, "shape": "octahedral", "opposite_each_other": ["H₂O and OH", "H₂O and ring N of C₃H₄N₂", "H₂O and ring N of C₃H₄N₂"], "bonds_to_the_centre": [{"donor": "ring N of C₃H₄N₂", "B3LYP-D4_lengths_Å": [2.025, 2.035], "ωB97M-V_bond_orders": [0.5, 0.48]}, {"donor": "OH", "B3LYP-D4_lengths_Å": [1.924], "ωB97M-V_bond_orders": [0.77]}, {"donor": "H₂O", "B3LYP-D4_lengths_Å": [2.131, 2.135, 2.158], "ωB97M-V_bond_orders": [0.27, 0.27, 0.25]}], "ωB97M-V_charges_e": {"Ru": 1.26, "C₃H₄N₂, on average": 0.33, "H₂O, on average": 0.18, "OH": -0.46}, "ωB97M-V_spin_on_the_centre": 0.86, "the_ligands'_movable_protons_are_on": {"ring N": 2}, "most_positive_proton": {"on": "O", "ωB97M-V_charge_e": 0.443, "B3LYP-D4_bond_length_Å": 0.972}, "ωB97M-V_levels_eV": {"highest filled": -9.079, "lowest empty": -0.711}, "ωB97M-V_dipole_D": 3.13, "ωB97M-V_SMD_solvation_energy_kJ_per_mol": -776.2, "B3LYP-D4_zero_point_energy_kJ_per_mol": 624.5, "symmetry_number": 1, "searched": {"relaxations by the learned potential": 220, "constitutions ranked by DFT": 8, "forms that DFT began to relax": 11}, "B3LYP-D4_harmonic_wavenumbers_cm⁻¹": "6 44 52 62 88 97 121 140 147 162 174 188 195 222 236 245 252 269 303 312 336 365 377 387 463 520 552 610 616 618 656 662 682 684 719 727 746 753 755 850 857 885 888 930 930 966 974 975 1078 1078 1099 1100 1141 1142 1207 1209 1282 1284 1372 1377 1462 1464 1542 1543 1585 1586 1593 1603 1623 3279 3280 3293 3295 3298 3299 3592 3596 3723 3725 3728 3735 3796 3798 3806", "B3LYP-D4_atoms_Å": "Ru 0.000 0.000 0.000; C 1.034 -3.925 -1.100; C 0.122 -2.932 -0.858; N 0.812 -1.793 -0.474; C 2.112 -2.090 -0.484; N 2.272 -3.371 -0.855; H 0.913 -4.956 -1.421; H -0.961 -2.948 -0.936; H 2.926 -1.418 -0.227; C 2.993 1.670 -2.457; C 1.937 0.826 -2.229; N 1.521 0.991 -0.919; C 2.308 1.910 -0.365; N 3.205 2.338 -1.273; H 3.600 1.848 -3.340; H 1.456 0.122 -2.900; H 2.251 2.268 0.660; O -1.083 -0.072 -1.834; O 0.941 0.122 1.673; O -0.981 1.865 0.342; O -1.652 -1.014 0.948; H 0.634 -0.571 2.282; H -1.958 -0.493 -1.795; H -1.546 1.901 1.132; H -1.410 -1.801 1.464; H -2.148 -0.448 1.564; H 3.921 3.043 -1.102; H -0.416 2.655 0.381; H -1.199 0.767 -2.311; H 3.168 -3.848 -0.936", "its_clusters_with_outer_waters": [{"hydrogen_bonds_given_to_the_outer_waters": 9, "hydrogen_bonds_taken_from_them": 3, "ωB97M-V_charge_on_them_e": 0.43, "B3LYP-D4_bonds_to_the_centre_Å": {"ring N of C₃H₄N₂": [2.025, 2.037], "OH": [1.972], "H₂O": [2.071, 2.134, 2.154]}, "ωB97M-V_chemical_potential_less_that_with_no_outer_waters_kJ_per_mol": -36.2}], "the_first_cluster's_B3LYP-D4_atoms_Å": "Ru 0.000 0.000 0.000; C 0.990 -3.907 -1.194; C 0.090 -2.931 -0.852; N 0.793 -1.769 -0.585; C 2.088 -2.041 -0.763; N 2.236 -3.324 -1.126; H 0.852 -4.947 -1.476; H -0.993 -2.976 -0.783; H 2.908 -1.342 -0.623; C 2.620 1.832 -2.755; C 1.730 0.854 -2.389; N 1.349 1.081 -1.078; C 1.993 2.171 -0.666; N 2.769 2.647 -1.657; H 3.149 2.012 -3.687; H 1.341 0.018 -2.963; H 1.914 2.619 0.320; O -1.290 -0.046 -1.619; O 1.176 0.086 1.580; O -0.910 1.837 0.594; O -1.485 -1.102 1.104; H 0.982 -0.666 2.171; H -2.245 -0.264 -1.434; H -1.728 1.591 1.113; H -1.040 -1.625 1.814; H -2.109 -0.481 1.548; H 3.377 3.484 -1.593; H -0.337 2.305 1.253; H -1.306 0.707 -2.266; H 3.142 -3.790 -1.326; O 0.630 2.425 2.709; H 0.985 1.539 2.413; H 1.387 3.023 2.785; O -1.846 2.465 4.010; H -1.780 2.067 4.892; H -0.929 2.457 3.652; O 0.199 -2.359 2.817; H 0.007 -2.593 3.738; H 0.564 -3.165 2.419; O -3.921 -0.332 -1.315; H -4.336 -1.103 -0.900; H -4.226 0.462 -0.805; O -1.765 1.882 -3.418; H -2.576 1.437 -3.775; H -1.201 2.091 -4.177; O -2.995 0.978 2.021; H -2.776 1.526 2.813; H -3.706 1.418 1.505; O -4.494 2.003 -0.041; H -3.830 2.587 -0.496; H -5.356 2.431 -0.149; O 4.463 4.918 -1.539; H 5.081 4.903 -0.791; H 3.985 5.757 -1.441; O -2.431 3.386 -1.175; H -1.784 2.963 -0.572; H -2.230 2.976 -2.045; O -4.066 0.542 -3.952; H -4.001 -0.192 -4.582; H -4.105 0.118 -3.064; O 3.869 0.294 1.297; H 4.240 -0.337 1.930; H 2.886 0.201 1.394; O 4.725 -4.536 -1.685; H 4.948 -5.278 -1.100; H 4.775 -4.909 -2.579"}], "run_times": ["a search by a learned potential (OrbMol-v2, with a cheap continuum), with single points by B3LYP-D4 in C-PCM water in PySCF, 2 runs (31 atoms): 474 to 513 s each on 16 vCPUs (AMD EPYC, Intel Xeon).", "relaxation of the likeliest forms by B3LYP-D4 in C-PCM water, in PySCF, 3 runs (30 to 31 atoms): 2,763 to 3,422 s each on 16 vCPUs (AMD EPYC).", "a search by a learned potential (OrbMol-v2, with a cheap continuum), with single points and forces by B3LYP-D4 in C-PCM water in PySCF, 3 runs (30 to 34 atoms): 846 to 1,316 s each on 16 vCPUs (AMD EPYC).", "a search by a learned potential (OrbMol-v2, with a cheap continuum), with single points by B3LYP-D4 in C-PCM water in PySCF (3 atoms): 18 s on 8 vCPUs (AMD EPYC).", "relaxation of the likeliest forms by B3LYP-D4 in C-PCM water, in PySCF (3 atoms): 17 s on 4 vCPUs (AMD EPYC).", "vibrations by B3LYP-D4 in C-PCM water, in PySCF (3 atoms): 5 s on 4 vCPUs (AMD EPYC).", "def2-TZVPD single points in PySCF, in four functionals in SMD water, and in ωB97M-V also in C-PCM and a vacuum (3 atoms): 11 s on 4 vCPUs (AMD EPYC).", "def2-TZVPD single points in PySCF, in four functionals in SMD water, and in ωB97M-V also in C-PCM and a vacuum, 8 runs (30 to 31 atoms): 1,125 to 1,469 s each on 8 vCPUs (AMD EPYC, Intel Xeon).", "vibrations by B3LYP-D4 in C-PCM water, in PySCF, 2 runs (30 to 31 atoms): 1,180 to 1,337 s each on 32 vCPUs (AMD EPYC).", "a search of outer waters by a learned potential (OrbMol-v2, with a cheap continuum), 2 runs (66 to 67 atoms): 821 to 1,760 s each on 32 vCPUs (AMD EPYC, Intel Xeon).", "relaxation with outer waters by B3LYP-D4 in C-PCM water, in PySCF, 2 runs (66 to 67 atoms): 1,491 to 1,688 s each on 32 vCPUs (AMD EPYC).", "vibrations with outer waters by B3LYP-D4 in C-PCM water, in PySCF, 12 runs (66 to 67 atoms): 2,381 to 4,287 s each on 32 vCPUs (AMD EPYC, Intel Xeon).", "def2-TZVPD single points in PySCF, in three functionals in SMD water, 2 runs (66 to 67 atoms): 1,549 to 2,222 s each on 32 vCPUs (AMD EPYC)."]}